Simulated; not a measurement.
{"formula": "NaGe2N3", "space_group": "Cmc2_1", "property": "spontaneous polarisation and its reversal", "method": {"name": "r²SCAN, by the Berry phase along a path from a relaxed non-polar structure, at 0 K", "program": "The DFT code, with our own scripts for that structure, the path, the branch and the barrier", "known_error": "No measurement tests this route's polarisation, but those of 22 ferroelectric phases were typically 28% from the measured ones in our tests."}, "notes": ["The polarisation by this route is the change from the reference, a non-polar structure halfway to the reversed crystal, on the one branch that the Berry phase follows over 7 points of a path from there to the crystal, which are interpolated and not relaxed. It is the charge that this route carries, and one that moves other atoms, or turns whole molecules, can give another size or the opposite sign.", "The reference was relaxed with its symmetry held, and is given with its own axes, origin and order of sites.", "The shifts of the crystal's sites run from the reference to the crystal, and are measured from the mean of the N atoms.", "The reference is the top of the path. Another route could be easier.", "The ideal field comes from the path's steepest slope of the energy against the polarisation, with the whole crystal turning over at once. Real crystals switch at far lower fields, by moving the walls between domains, if they don't break down first.", "Of three far references that were found, DFT was given only the two that a learned potential, PET-OMat, chose after relaxing each itself. No value here is the potential's.", "References were sought only in the crystal's primitive cell. An antipolar order that needs a larger cell wasn't tried, and could lie far lower, even below the crystal.", "The remaining notes are on the crystal's structure and ground state.", "The gap in r²SCAN is typically 20 to 30% too narrow, by our tests."], "caution": "Some of these results are doubtful; see the notes after them.", "structure": {"cell": {"a": 9.873, "b": 5.778, "c": 5.124}, "sites": [["Na", "4a", 0, 0.1623, 0], ["Ge", "8b", 0.1681, 0.3434, 0.4676], ["N", "4a", 0, 0.243, 0.5371], ["N", "8b", 0.2091, 0.3679, 0.1125]], "relaxed_in": "r²SCAN", "starting_structure": "a calculated one from the Materials Project"}, "values": {"spontaneous_polarisation_μC_per_cm2": null, "switching_barrier_upper_bound_meV_per_atom": 296, "polar_well_depth_upper_bound_meV_per_atom": 296, "ideal_switching_field_upper_bound_MV_per_cm": 59.1, "polarisation_by_this_route_μC_per_cm2": 114, "its_components_along_the_axes_μC_per_cm2": {"c": -114}, "quanta_between_branches_μC_per_cm2": {"c": 56.2}, "shifts_along_the_polarisation_Å": {"Na": 0.45, "Ge": 0.61, "N1": 0.26, "N2": -0.13}, "reference_band_gap_eV": 1.91, "reference_energy_above_the_crystal_meV_per_atom": 296, "reference_structure": {"space_group": "Cmcm", "cell": {"a": 10.215, "b": 5.985, "c": 4.577}, "sites": [["Na", "4c", 0, 0.155, 0.25], ["Ge", "8g", 0.1641, 0.6643, 0.25], ["N", "4c", 0, 0.7684, 0.25], ["N", "8g", 0.1951, 0.3591, 0.25]]}}, "ground_state": {"method": "r²SCAN", "program": "dft", "energy_above_hull_meV_per_atom": 0, "magnetic_order": "none"}, "notes_on_the_results": {"notes": ["The polarisation is given as this route's and not as the crystal's, since the route breaks covalent bonds of Ge and N, and so doesn't show that a field could reverse the crystal.", "The path has a gap at every point that was calculated.", "The search went on to far references, which take a large shear, or a shift of over 1.2 Å for some atom or 0.56 Å as a root mean square. Their paths' values are printed only for comparison, since a real crystal may well not switch by so long a route.", "A far one, in space group P222_1, lies 560 meV per atom above the crystal. Its unrelaxed path's barrier is 765 meV per atom, and it carries 2.0 μC/cm².", "A far one, in space group Cmmm, lies 1072 meV per atom above the crystal. It gives no polarisation, since it has no gap, or one under 0.15 eV, in r²SCAN (whose gaps are usually too narrow)."]}, "run_times": {"this_property": ["r²SCAN relaxation, 5 runs (12 atoms): from 8 s (72 k-points, 2 steps) to 33 s (54 k-points, 14 steps) on 4 vCPUs (AMD EPYC), summing to 87 s.", "r²SCAN relaxation, 2 runs (12 atoms): 11 s (252 k-points, 6 steps) and 15 s (576 k-points, 5 steps) on 16 vCPUs (AMD EPYC).", "r²SCAN single point, 2 runs (12 atoms): 12 s (256 k-points) and 16 s (192 k-points) on 4 vCPUs (AMD EPYC).", "r²SCAN single point with band energies, 5 runs (12 atoms): from 6 s (72 k-points, bands at 4 k-points) to 21 s (54 k-points, bands at 94 k-points) on 4 vCPUs (AMD EPYC), summing to 59 s.", "r²SCAN single point with Berry-phase polarisation, 8 runs (12 atoms): from 12 s (252 k-points) to 31 s (8×8×8 k-mesh) on 4 vCPUs (AMD EPYC), summing to 2.2 min.", "r²SCAN single point with Berry-phase polarisation, 9 runs (12 atoms, 8×8×8 k-mesh): 13 to 18 s each on 16 vCPUs (AMD EPYC), summing to 2.4 min.", "The learned potential PET-OMat, screening of polarisation-switching paths (12 atoms, 3 paths): 31 s on 4 vCPUs (AMD EPYC).", "Together these used 67 vCPU-minutes."]}}